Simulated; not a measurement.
{"formula": "Na4B2O5", "space_group": "C2/c", "property": "vacancy", "of": {"defect": "B vacancy", "charge": 0}, "method": {"name": "r²SCAN supercell, relaxed in a fixed cell", "program": "dft", "known_error": "In 25 pure metals the vacancy's energy was 0.3 eV from the measured one on average and up to 1.1 eV off, and five vacancies other than O's in compounds with a gap were 0.2 to 1.1 eV too low; no alloy or metallic compound was checked, and of magnetic compounds only two oxides, whose O vacancies were 0.3 and 0.9 eV too high."}, "notes": ["It is in a supercell of 88 atoms that repeats every 10.1 Å.", "In the compound the chemical potential of B is at most its element's, and wherever it is lower, the vacancy costs less by as much.", "Only the neutral defect was calculated, though in a crystal with a gap a charged one may cost less.", "The remaining notes are on the crystal's structure and ground state.", "The gap in r²SCAN is typically 20 to 30% too narrow, by our tests."], "caution": "Some of these results are doubtful; see the notes after them.", "structure": {"cell": {"a": 10.605, "b": 7.965, "c": 6.213, "beta": 110.46}, "sites": [["Na", "8f", 0.133, 0.0368, 0.4226], ["Na", "8f", 0.1417, 0.3267, 0.7734], ["B", "8f", 0.0914, 0.3377, 0.1669], ["O", "4e", 0, 0.4279, 0.25], ["O", "8f", 0.0452, 0.197, 0.0397], ["O", "8f", 0.2167, 0.4021, 0.2152]], "relaxed_in": "r²SCAN", "starting_structure": "a measured one from the Crystallography Open Database"}, "values": {"formation_energy_with_its_atom_put_in_its_element_eV": 8.7, "the_same_with_no_atom_moved_eV": 10.77, "element_as": "α-rhombohedral B (space group R-3m)", "change_of_net_moment_muB": 1.0}, "ground_state": {"method": "r²SCAN", "program": "dft", "energy_above_hull_meV_per_atom": 0, "magnetic_order": "none"}, "notes_on_the_results": {"notes": ["Relaxing moves the nearest atoms: 3 O by between 0.37 Å inwards and 0.55 Å outwards. That counts only the distance from the site, and the whole move is up to 1.47 Å. The distances that shorten by 0.4 Å or more, to under 3.6 Å, are 1 Na–O from 3.17 to 2.20 Å, 1 Na–O from 3.43 to 2.28 Å, 1 Na–O from 3.12 to 2.37 Å, 1 O–O from 2.40 to 1.36 Å, 1 Na–O from 3.72 to 2.56 Å, 1 B–Na from 3.29 to 2.85 Å and 5 more, which may include new bonds.", "The crystal's gap in r²SCAN is 4.55 eV, and the vacancy leaves 1.0 electrons in it, about 0.4 eV above the valence band, and 3.0 electrons in it, about 0.8 eV above the valence band, and 1.0 empty states in it, about 1.8 eV above the valence band.", "Many real oxides, nitrides and halides trap a hole on one or two anions beside a cation's vacancy, and a functional without exact exchange tends to spread it. So such a vacancy's empty levels may lie much deeper in the gap, and nothing here shows that it is a shallow acceptor.", "A learned potential (PET-OMat) gave DFT its first guess. It also pushed the atoms around this vacancy to look for other minima, and the lowest that it reached in that way led DFT to a higher form. Six further starting structures for DFT had a new bond between two of the vacancy's anions, or one anion moved into the empty site. Those gave no clearly lower form. Also relaxed: the same site from a starting structure with bonded anions, 0.06 eV higher (its largest move is O's 1.01 Å, its shortest new contact is O–O at 1.37 Å and its highest filled level lies about 0.9 eV above the valence band); the same site from a pushed guess, 0.13 eV higher (its largest move is O's 0.86 Å, its shortest new contact is O–O at 1.35 Å and its highest filled level lies about 1.0 eV above the valence band); the same site from a starting structure with bonded anions, 0.61 eV higher (its largest move is O's 1.29 Å, its shortest new contact is O–O at 1.48 Å and its highest filled level lies about 0.4 eV above the valence band); the same site from a starting structure with bonded anions, 0.96 eV higher."]}, "run_times": {"this_property": ["The learned potential PET-OMat, relaxations of a supercell with a vacancy (87 atoms, 1 defect position): 92 s on 16 vCPUs (Intel Xeon).", "r²SCAN relaxation in a fixed cell, 19 runs (8 k-points): from 34 s (87 atoms, 10 steps) to 2.0 min (87 atoms, spin-polarised, 8 steps) on 16 vCPUs (Intel Xeon), summing to 25 min.", "r²SCAN single point, 19 runs (87 atoms, spin-polarised): from 30 s (8 k-points) to 1.9 min (18 k-points) on 16 vCPUs (Intel Xeon), summing to 17 min.", "r²SCAN single point, 2 runs (22 atoms): 14 s (72 k-points) and 15 s (32 k-points) on 4 vCPUs (Intel Xeon).", "Together these used 12 vCPU-hours.", "Its runs, timed or not, include those on the perfect crystal, but not any shared ones behind its element's energy."]}}